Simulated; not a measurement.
{"material": "amorphous Co₆₇B₁₆Si₁₂Fe₅", "nominal_atomic_percent": {"B": 16.0, "Co": 67.0, "Fe": 5.0, "Si": 12.0}, "how_its_cells_were_made": "The learned potential PET-OMat-S 1.0 cooled 4 melts of about 100 atoms (starting temperature 2400 to 2800 K) at 66 to 77 K/ps, with its pressure corrected to DFT's, to 45% of their starting temperature, and then to 300 K in a few ps. VASP, in r²SCAN at one k-point, with collinear spin from a ferromagnetic start, then relaxed each glass's atoms and volume at 0 K. So fast a quench leaves more disorder than a real glass has, and the composition may really crystallise or unmix.", "cell": "Number 1 of 4. One cell's values scatter about the glass's.", "atoms_in_the_cell": {"B": 16, "Co": 66, "Fe": 5, "Si": 12}, "structure": {"method": "A learned potential's quench, relaxed in r²SCAN by VASP.", "cubic_cell_side_angstrom": 9.977, "positions_angstrom": {"B": [[6.2, 9.68, 0.15], [8.92, 0.84, 2.97], [7.23, 8.12, 2.51], [1.02, 8.41, 0.78], [4.72, 6.87, 1.23], [4.39, 4.25, 4.28], [5.71, 7.22, 2.72], [6.14, 6.96, 6.08], [0.73, 6.82, 4.44], [2.97, 5.67, 6.48], [7.2, 7.28, 0.04], [6.56, 4.14, 1.72], [3.54, 8.02, 4.76], [9.46, 5.94, 1.74], [3.54, 7.86, 8.52], [3.99, 6.38, 9.65]], "Co": [[2.32, 1.87, 6.54], [4.46, 6.21, 5.12], [6.91, 6.51, 4.25], [5.23, 8.55, 7.03], [6.29, 4.86, 6.07], [0.9, 6.35, 0.11], [0.1, 4.01, 9.84], [9.46, 5.37, 3.81], [7.11, 6.78, 7.9], [5.93, 5.61, 0.0], [9.11, 2.94, 8.1], [3.11, 3.83, 2.72], [4.58, 3.82, 0.65], [5.2, 3.66, 8.32], [5.74, 0.64, 8.35], [9.93, 1.82, 6.26], [7.34, 9.76, 3.71], [1.48, 3.44, 4.75], [8.84, 3.89, 5.82], [8.41, 5.69, 9.89], [5.29, 2.93, 2.81], [3.65, 7.4, 2.95], [1.62, 8.56, 4.42], [9.42, 9.96, 4.92], [7.42, 6.11, 2.04], [3.45, 9.89, 7.89], [9.51, 5.47, 7.82], [5.11, 5.33, 2.65], [7.28, 4.15, 3.84], [3.49, 2.17, 4.34], [3.05, 9.78, 2.78], [9.54, 2.69, 3.69], [1.0, 5.51, 5.93], [9.71, 9.77, 9.95], [2.41, 5.66, 4.04], [0.44, 9.61, 2.44], [7.35, 3.39, 9.96], [4.67, 6.13, 7.65], [7.97, 1.25, 9.26], [1.91, 0.45, 0.58], [7.62, 8.43, 5.93], [7.8, 9.9, 1.37], [1.0, 1.52, 8.64], [8.95, 7.8, 1.15], [5.46, 9.04, 1.93], [9.63, 1.87, 1.1], [8.68, 4.05, 1.82], [2.99, 8.01, 0.68], [6.04, 0.48, 5.7], [3.02, 4.69, 8.84], [5.33, 7.98, 9.49], [4.12, 0.04, 0.17], [1.57, 8.53, 8.73], [9.57, 9.65, 7.64], [1.1, 7.07, 2.43], [3.63, 9.88, 5.39], [5.47, 8.42, 4.46], [2.85, 7.68, 6.57], [1.58, 1.95, 2.52], [1.38, 3.76, 7.5], [7.51, 8.91, 8.87], [2.92, 5.63, 1.29], [3.76, 3.93, 6.25], [7.47, 2.11, 2.36], [5.7, 2.83, 5.06], [6.89, 2.57, 7.13]], "Fe": [[3.45, 2.12, 8.9], [5.84, 1.74, 0.6], [2.07, 3.17, 0.49], [9.02, 7.86, 3.72], [0.13, 7.75, 6.33]], "Si": [[4.54, 1.77, 6.74], [8.4, 6.16, 5.9], [3.69, 1.76, 1.64], [1.65, 6.37, 7.98], [0.96, 4.39, 2.3], [1.54, 0.94, 4.47], [7.78, 1.88, 4.88], [5.2, 0.71, 3.55], [1.53, 9.69, 6.59], [9.35, 7.59, 8.74], [7.75, 0.52, 7.04], [7.39, 4.59, 8.05]]}}, "density": {"method": "The volume that VASP's r²SCAN gave after the learned potential's quench.", "known_error": "Against 31 measured amorphous metals it was 3% high on average, and its root-mean-square error in a change was 9%.", "g_per_cm3": 7.82}}